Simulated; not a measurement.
{"formula": "NiPdSi2", "space_group": "P2_1/m", "property": "dilute substitutional solute", "of": {"solute": "As"}, "method": {"name": "r²SCAN supercell, relaxed in a fixed cell and corrected for its strain", "program": "dft", "known_error": "In pure non-magnetic metals, plain r²SCAN missed 22 measured heats of solution by 0.13 eV on average and up to 0.5, 32 changes of volume by 0.6 Å³ and up to 3.8, with transition metals' the worst, and 18 bindings with a vacancy by 0.07 eV and up to 0.2, and all three heats at saturation were 0.3 to 0.7 eV too high; no compound was checked."}, "notes": ["One atom of As took the place of one of Si or Ni or Pd in a supercell of 64 atoms that repeats every 10.4 Å, and the atoms were relaxed in the fixed cell. Each of four unlike sites was calculated.", "No site between the atoms was calculated. Each relaxation kept its starting symmetry, so a lower form with less would have been missed. Zero-point motion and the entropy of vibrations are left out.", "An element's sites are numbered in the order in which the structure lists them."], "caution": "The crystal's structure or ground state is in some doubt; see the notes after the results.", "values": {"replaces": "Si", "site": ["Si", "2e", 0.704, 0.25, 0.578], "heat_of_solution_from_its_element_eV": 0.49, "chemical_potential_of_the_replaced_atom_for_that_heat_from_its_element_eV": -0.09, "heat_of_solution_at_saturation_eV": 0.65, "change_of_volume_Å3_per_solute_atom": 4.1}, "structure": {"cell": {"a": 5.359, "b": 3.41, "c": 5.86, "beta": 90.45}, "sites": [["Ni", "2e", 0.0071, 0.25, 0.3098], ["Pd", "2e", 0.5031, 0.25, 0.1958], ["Si", "2e", 0.1587, 0.25, 0.9208], ["Si", "2e", 0.704, 0.25, 0.578]], "relaxed_in": "r²SCAN", "starting_structure": "an ordered model of a disordered alloy, made by putting other elements into a structure from the Materials Project or the Crystallography Open Database and relaxing it with the learned potential PET-OMat"}, "ground_state": {"method": "r²SCAN", "program": "dft", "energy_above_hull_meV_per_atom": 38, "magnetic_order": "none"}, "notes_on_the_results": {"notes": ["Its heat of solution on Si2 is 0.49 eV, counted from black As (space group Cmce, not its usual form). That is for the growth of the host that favours the solute most, with a chemical potential, counted from the element at 0 K, of −0.09 eV for Si, in equilibrium with solid NiPdSi (structure by analogy). It would be 0.54 eV on Si1, 2.16 eV on Ni and 2.40 eV on Pd, in the growth that favours each. At saturation the heat on Si2 is 0.65 eV, with chemical potentials, counted from the elements at 0 K, of −0.16 eV for As and −0.09 eV for Si, in equilibrium with solid NiPdSi (structure by analogy) and solid SiAs (structure by analogy). That heat depends on how stable solid NiPdSi and solid SiAs really are, for which only a predicted structure was used. The higher that is, the less dissolves. The host lies 38 meV per atom above its competing phases, which set the chemical potentials. Its own atoms' are on average that much higher, and one element's may be several times that, which would shift the heats.", "Relaxing moves the nearest atoms: 3 Ni by 0.08 Å outwards on average; 3 Pd by 0.04 Å outwards on average. By the cell's stress and the host's bulk modulus, each atom of As would swell the crystal by 4.1 Å³, or 31% of a mean atom's volume. No moment was put on the solute.", "The remaining notes are on the crystal's structure and ground state.", "Another structure of this formula, one from the Materials Project in space group Pmc2_1, lies 9 meV per atom below the crystal."]}, "run_times": {"this_property": ["Choice of a supercell: 2 s on 16 vCPUs (AMD EPYC).", "r²SCAN single point, 11 runs: from 14 s (8 atoms, 1,440 k-points) to 3.8 min (64 atoms, 180 k-points) on 16 vCPUs (AMD EPYC), summing to 22 min.", "r²SCAN relaxation in a fixed cell, 8 runs (64 atoms, 3×3×3 k-mesh): from 56 s (4 steps) to 1.8 min (7 steps) on 16 vCPUs (AMD EPYC), summing to 11 min.", "Together these used 8.6 vCPU-hours.", "Its runs, timed or not, include those on the perfect crystal, but not any shared ones behind its elements' energies and its competing phases."]}}